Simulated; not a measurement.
{"formula": "K3Cu2HgF9", "space_group": "C2", "property": "relaxed structure and formation energy", "method": {"name": "r²SCAN+U (U = 3 eV on Cu)", "program": "dft", "known_error": "On oxides, oxysalts and halides of mono- and divalent Cu in our tests, each left out of the fit of its elements' energies, it missed measured formation enthalpies by 0.02 eV per atom on average. Its competing phases and elements may have used any of our builds. Put on one zero, their energies agreed within 0.13 meV per atom in nine of ten, but about one magnetic run in fifty ended in another state."}, "notes": ["A learned potential took the relaxation's first steps, and DFT finished it. No distortion of lower symmetry was looked for, except any that an order of spins or orbitals brings, so the crystal may be unstable against one.", "The values with spin–orbit coupling rest on a further run, with no atom moved and the spins started along c. All the others leave it out.", "The hull is built from a list of measured and predicted phases of these elements, in the same method. Most of those were relaxed by a learned potential and then loosely by DFT, which in a few left the potential's cell as it was.", "The energies of the metals with a U, and of O₂, F₂ and Cl₂, each have a shift that is fitted to measured formation enthalpies.", "A label such as K1 counts that element's sites, in the structure's order.", "The formation energy is relative to bcc K, Cu's fitted energy, solid Hg and F₂'s fitted energy.", "Our list of phases has no other structure of this formula, so none was compared.", "Its gap is called direct or indirect in the zone of the magnetic cell, which is twice as large as the crystal's primitive cell and folds its bands.", "In our tests on five chlorides and bromides, the gap in r²SCAN with a U was up to 1.5 eV too narrow. We have tested no fluoride, whose gap may be several eV too narrow.", "r²SCAN+U can choose the wrong magnetic order, or give one to a crystal that really has none.", "With a U, an order of the d orbitals can distort a crystal far more than it really does."], "caution": "Some of these results are doubtful; see the notes after them.", "structure": {"cell": {"a": 10.001, "b": 6.03, "c": 7.298, "beta": 90.76}, "sites": [["K", "2a", 0, 0, 0], ["K", "4c", 0.1638, 0.5114, 0.667], ["Cu", "4c", 0.1638, 0.5042, 0.1509], ["Hg", "2b", 0, 0.0205, 0.5], ["F", "2a", 0, 0.4522, 0], ["F", "4c", 0.0685, 0.7656, 0.3033], ["F", "4c", 0.0998, 0.2978, 0.3293], ["F", "4c", 0.1789, 0.0571, 0.6938], ["F", "4c", 0.2307, 0.7083, 0.9784]], "relaxed_in": "r²SCAN+U (U = 3 eV on Cu)", "before_relaxation": {"source": "a calculated one from the Alexandria database", "space_group": "P-3m1", "cell": {"a": 5.947, "c": 7.476}, "sites": [["K", "1a", 0, 0, 0], ["K", "2d", "1/3", "2/3", 0.317], ["Cu", "2d", "1/3", "2/3", 0.8494], ["Hg", "1b", 0, 0, 0.5], ["F", "3e", 0.5, 0, 0], ["F", "6i", 0.1752, 0.8248, 0.6906]]}}, "values": {"formation_energy_eV_per_atom": -2.316, "energy_above_hull_meV_per_atom": 25, "band_gap_eV": 2.45, "gap_is_direct": false, "least_direct_gap_eV": 2.46, "density_g_per_cm3": 4.65, "volume_Å3_per_atom": 14.67, "magnetic_order": "antiferromagnetic", "kind_of_order_is_decided_in_this_method": true, "net_moment_μB_per_formula_unit": 0.0, "formation_energy_with_spin_orbit_eV_per_atom": -2.312, "band_gap_with_spin_orbit_eV": 2.41, "dimensions_of_bonding": 3, "is_polar": true, "nearest_neighbours_Å": {"Cu–F": 1.89, "Hg–F": 2.22, "K–F": 2.64}, "neighbours": {"K1": "11 F at 2.71 to 3.15 Å [1 more F at 3.30 Å]", "K2": "12 F at 2.64 to 3.33 Å [distorted KF₁₂ cuboctahedron]", "Cu": "6 F at 1.89 to 2.28 Å [CuF₆ octahedron, uneven bonds, angles 86 to 94°]", "Hg": "6 F (2 at 2.22, 2 at 2.28 and 2 at 2.32 Å) [HgF₆ octahedron, angles 85 to 103°]", "F1": "2 Cu at 1.99 Å (162° apart) and 3 K (1 at 2.73 and 2 at 2.97 Å)", "F2 and F4": "1 Cu at 1.95 to 2.16 Å, 1 Hg at 2.22 to 2.28 Å (Cu–F–Hg 165 to 169°) and 4 K at 2.71 to 3.30 Å", "F3": "1 Cu at 1.92 Å, 1 Hg at 2.32 Å (Cu–F–Hg 169°) and 4 K (1 at 2.85, 2 at 2.93 and 1 at 3.15 Å)", "F5": "2 Cu at 1.89 and 2.28 Å (163° apart) and 3 K (1 at 2.64, 1 at 2.91 and 1 at 2.97 Å)"}, "shortest_distances_of_other_pairs_Å": {"K–Cu": 3.53, "K–Hg": 3.59, "Cu–Cu": 3.92}, "lowest_mixture_of_other_formulas": [{"formula": "KCuF3", "space_group": "I4/mcm", "share_of_atoms": 0.667, "formation_energy_eV_per_atom": -2.417, "structure_is_from": "the Materials Project"}, {"formula": "KHgF3", "space_group": "Pmma", "share_of_atoms": 0.333, "formation_energy_eV_per_atom": -2.19, "structure_is_from": "Alexandria"}], "energy_above_that_mixture_meV_per_atom": 25}, "notes_on_the_results": {"notes": ["The crystal's relaxation began in space group P-3m1 with 15 atoms in the primitive cell, and didn't keep that symmetry.", "Through its 6 F, Cu shares corners with 3 Cu (Cu–F–Cu 162 to 163°) and 3 Hg. Through its 6 F, Hg shares corners with 6 Cu. That count leaves out K.", "Occupations of the d shells' natural orbitals, out of 1 for each spin, with U = 3 eV on Cu: Cu, majority 1.00 × 3, 0.99 × 2 and minority 1.00 × 3, 0.99, 0.22.", "The electrons with a U may settle in several states, and this is the lowest that a search found in this cell. The orbitals with a U have less symmetry than the starting structure, and the atoms were free to follow."]}, "run_times": {"relaxation_and_ground_state": ["The learned potential PET-MAD, first guess at the structure, which DFT may not use (15 atoms): 10 s on 4 vCPUs (Intel Xeon).", "r²SCAN+U single point (15 atoms, 4×4×4 k-mesh, spin-polarised): 16 s on 4 vCPUs (AMD EPYC).", "r²SCAN+U search for the lowest filling of the orbitals, 3 runs (spin-polarised, light settings): from 36 s (30 atoms, 8 k-points) to 2.1 min (15 atoms, 18 k-points) on 4 vCPUs, summing to 4.5 min.", "r²SCAN+U single point, 13 runs: from 13 s (15 atoms, 48 k-points, light settings) to 66 s (30 atoms, 18 k-points, spin-polarised, light settings) on 4 vCPUs, summing to 6.7 min.", "r²SCAN+U single point, 10 runs (spin-polarised): from 17 s (15 atoms, 48 k-points, light settings) to 48 s (30 atoms, 90 k-points) on 16 vCPUs (Intel Xeon), summing to 4.3 min.", "r²SCAN+U relaxation, 3 runs (spin-polarised): from 30 s (15 atoms, 48 k-points, 8 steps) to 87 s (30 atoms, 90 k-points, 6 steps) on 16 vCPUs (Intel Xeon), summing to 2.9 min.", "r²SCAN+U single point with band energies, 4 runs (30 atoms, spin-polarised): from 30 s (18 k-points, bands at 14 k-points) to 1.8 min (90 k-points, bands at 73 k-points) on 16 vCPUs (Intel Xeon), summing to 4.6 min.", "r²SCAN+U+SOC single point with band energies (30 atoms, 18 k-points, bands at 14 k-points): 37 s on 16 vCPUs (Intel Xeon).", "Together these used 4.1 vCPU-hours."]}}